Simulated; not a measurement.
{"formula": "C7H5IO", "space_group": "P2_1/c", "property": "orbital make-up of the electronic states", "method": {"name": "r²SCAN+rVV10, with Löwdin's projections of the states", "program": "our DFT code", "known_error": "In our tests on 61 crystals, our DFT code and VASP agreed within 0.05 eV on a centre and 1 point on a share nine times in ten, but another choice of orbitals often changes a share by 10 to 60% of itself, and typically moves a centre by 0.1 eV, or by 0.3 for an early metal's d and 0.7 for a metal's p."}, "notes": ["Our DFT code projects the states on free atoms' orbitals, made orthogonal by Löwdin's method, and our own script averages over energy, so counts and shares are approximate.", "A shell's centre is the mean energy of the middle 80% of its filled states, over all its element's atoms, and its marks are the means around their 10% and 90% points. Its count includes its share of the bonds, so a formally empty shell has one too.", "What a shell has below the lowest energy that is counted, as in the 2s bands of N, O and F, is left out, so its count can be short.", "Energies are from the valence-band top, and states are counted down to −12 eV. A shell may have gaps between its marks, so its centre is a mean and needn't be a level. Weight in a distant band can pull a mark far out, and the centre too.", "The shares of the highest filled and the lowest empty state are means over any states that are degenerate with them. Those within 0.3 eV can differ, since a flatter band nearby can outweigh that state.", "The rest of the states lies in shells that aren't named, such as most elements' outer s, or in no orbital, as between the atoms.", "These states are calculated without spin–orbit coupling, which would split I 5p.", "The remaining notes are on the crystal's structure and ground state.", "In a crystal of molecules, the gap in r²SCAN+rVV10 was typically 35 to 45% narrower than by G₀W₀ in our tests."], "structure": {"cell": {"a": 7.778, "b": 12.708, "c": 6.734, "beta": 93.22}, "sites": [["C", "4e", 0.032, 0.1395, 0.0791], ["C", "4e", 0.0656, 0.103, 0.674], ["C", "4e", 0.0972, 0.6203, 0.7536], ["C", "4e", 0.1128, 0.637, 0.5504], ["C", "4e", 0.1929, 0.1233, 0.0041], ["C", "4e", 0.2106, 0.1039, 0.8022], ["C", "4e", 0.2519, 0.6255, 0.8865], ["H", "4e", 0.0175, 0.1537, 0.2356], ["H", "4e", 0.0775, 0.0885, 0.5169], ["H", "4e", 0.2393, 0.6485, 0.4937], ["H", "4e", 0.3362, 0.0892, 0.7462], ["H", "4e", 0.3732, 0.6381, 0.8109], ["O", "4e", 0.2529, 0.6199, 0.0676], ["I", "4e", 0.4144, 0.126, 0.1972]], "relaxed_in": "r²SCAN+rVV10", "starting_structure": "a measured one from the Crystallography Open Database"}, "values": {"filled_shells": {"C 2p": {"electrons_per_atom": 2.7, "centre_eV": -4.64, "lower_mark_eV": -9.2, "upper_mark_eV": -0.9}, "H 1s": {"electrons_per_atom": 0.7, "centre_eV": -5.72, "lower_mark_eV": -9.8, "upper_mark_eV": -2.2}, "O 2p": {"electrons_per_atom": 4.6, "centre_eV": -3.47, "lower_mark_eV": -6.7, "upper_mark_eV": -0.5}, "I 5p": {"electrons_per_atom": 4.9, "centre_eV": -1.31, "lower_mark_eV": -4.0, "upper_mark_eV": -0.3}}, "shares_within_0.3_eV_of_the_valence_band_top_percent": {"I 5p": 51, "C 2p": 36, "O 2p": 11, "H 1s": 1, "the rest": 1}, "shares_within_0.3_eV_of_the_conduction_band_bottom_percent": {"C 2p": 74, "O 2p": 20, "I 5p": 2, "the rest": 4}, "shares_of_the_highest_filled_state_percent": {"I 5p": 52, "C 2p": 32, "O 2p": 13, "H 1s": 1, "the rest": 1}, "shares_of_the_lowest_empty_state_percent": {"C 2p": 74, "O 2p": 18, "I 5p": 3, "the rest": 5}}, "ground_state": {"method": "r²SCAN+rVV10", "program": "our DFT code", "energy_above_hull_meV_per_atom": 242, "magnetic_order": "none"}, "notes_on_the_results": {"notes": ["The remaining notes are on the crystal's structure and ground state.", "Its volume ends 6% smaller than in the measured structure from which it began. The calculation leaves out thermal and zero-point expansion.", "The crystal's relaxation began in space group P2_1 with 56 atoms in the primitive cell, and ended within 0.03 Å of the higher symmetry of space group P2_1/c."]}, "run_times": {"this_property": ["Our DFT code, r²SCAN+rVV10 single point with density of states (56 atoms, 48 k-points, 315-point k-mesh for the density of states): 5.0 min on 16 vCPUs (Intel Xeon)."]}}